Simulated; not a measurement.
{"formula": "MgAg14In", "space_group": "Amm2", "property": "relaxed structure and formation energy", "method": {"name": "r²SCAN", "program": "dft", "known_error": "On alloys and other crystals with few anions or none in our tests, it missed measured formation enthalpies by 0.05 eV per atom and volumes by 1.5% on average. Its competing phases and elements may have used any of our builds. Put on one zero, their energies agreed within 0.13 meV per atom in nine of ten, but about one magnetic run in fifty ended in another state."}, "notes": ["A learned potential took the relaxation's first steps, and DFT finished it. No distortion of lower symmetry was looked for, except any that an order of spins or orbitals brings, so the crystal may be unstable against one.", "The hull is built from a list of measured and predicted phases of these elements, in the same method. Most of those were relaxed by a learned potential and then loosely by DFT, which in a few left the potential's cell as it was.", "In our tests the cohesive energies of 22 transition metals missed by 0.4 eV per atom on average, and a compound carries its elements' errors in proportion.", "The states at the Fermi level are averaged over about 0.1 eV.", "A label such as Ag1 counts that element's sites, in the structure's order.", "The formation energy is relative to hcp Mg, fcc Ag and tetragonal In.", "Our list of phases has no other structure of this formula, so none was compared."], "structure": {"cell": {"a": 9.548, "b": 5.925, "c": 9.982}, "sites": [["Mg", "2a", 0, 0, 0], ["Ag", "2b", 0.5, 0, 0.1568], ["Ag", "2b", 0.5, 0, 0.6561], ["Ag", "4c", 0.2517, 0, 0.8266], ["Ag", "4c", 0.2525, 0, 0.326], ["Ag", "4d", 0, 0.2498, 0.2495], ["Ag", "4e", 0.5, 0.2499, 0.9065], ["Ag", "8f", 0.2526, 0.2474, 0.0769], ["In", "2a", 0, 0, 0.5009]], "relaxed_in": "r²SCAN", "before_relaxation": {"source": "a calculated one from the Alexandria database", "space_group": "Amm2", "cell": {"a": 9.671, "b": 5.968, "c": 10.101}, "sites": [["Mg", "2a", 0, 0, 0], ["Ag", "2b", 0.5, 0, 0.1596], ["Ag", "2b", 0.5, 0, 0.6588], ["Ag", "4c", 0.2518, 0, 0.8284], ["Ag", "4c", 0.2531, 0, 0.3282], ["Ag", "4d", 0, 0.2496, 0.2501], ["Ag", "4e", 0.5, 0.2498, 0.9096], ["Ag", "8f", 0.2527, 0.2472, 0.0787], ["In", "2a", 0, 0, 0.5019]]}}, "values": {"formation_energy_eV_per_atom": -0.033, "energy_above_hull_meV_per_atom": 16, "cohesive_energy_eV_per_atom": 2.8, "band_gap_eV": 0.0, "states_at_fermi_level_per_eV_per_atom": 0.32, "unenhanced_sommerfeld_coefficient_mJ_per_K2_per_mol_of_atoms": 0.76, "density_g_per_cm3": 9.7, "volume_Å3_per_atom": 17.65, "magnetic_order": "none", "dimensions_of_bonding": 3, "is_polar": true, "nearest_neighbours_Å": {"Ag–Ag": 2.89, "Ag–In": 2.89, "Mg–Ag": 2.9}, "neighbours": {"Mg": "10 Ag at 2.90 to 2.96 Å and 2 In at 2.96 Å [anticuboctahedron]", "Ag1, Ag2 and Ag6": "12 Ag at 2.89 to 2.96 Å [anticuboctahedron]", "Ag3": "11 Ag at 2.90 to 2.96 Å and 1 Mg at 2.96 Å [cuboctahedron]", "Ag4": "11 Ag at 2.89 to 2.96 Å and 1 In at 2.98 Å [cuboctahedron]", "Ag5": "2 In at 2.89 and 2.91 Å, 2 Mg at 2.90 and 2.91 Å and 8 Ag (4 at 2.93 and 4 at 2.96 Å) [anticuboctahedron]", "Ag7": "10 Ag at 2.89 to 2.99 Å, 1 Mg at 2.92 Å and 1 In at 2.94 Å [cuboctahedron]", "In": "10 Ag at 2.89 to 2.98 Å and 2 Mg at 2.96 Å [anticuboctahedron]"}, "lowest_mixture_of_other_formulas": [{"formula": "Ag7In", "space_group": "Fm-3m", "share_of_atoms": 0.5, "formation_energy_eV_per_atom": -0.032, "structure_is_from": "Alexandria"}, {"formula": "Mg3Ag13", "space_group": "P4mm", "share_of_atoms": 0.333, "formation_energy_eV_per_atom": -0.098, "structure_is_by_analogy": true}, {"formula": "Ag", "share_of_atoms": 0.167}], "energy_above_that_mixture_meV_per_atom": 16}, "notes_on_the_results": {"notes": ["The relaxed crystal is itself among the listed phases, one from Alexandria.", "No lower state came from starting with parallel spins."]}, "run_times": {"relaxation_and_ground_state": ["The learned potential PET-MAD, first guess at the structure, which DFT may not use (16 atoms): 15 s on 4 vCPUs (AMD EPYC).", "r²SCAN single point, 4 runs (16 atoms): from 22 s (120 k-points, light settings) to 87 s (120 k-points, spin-polarised, light settings) on 4 vCPUs (Intel Xeon), summing to 3.2 min.", "r²SCAN single point (16 atoms, 864 k-points): 46 s on 16 vCPUs (AMD EPYC).", "r²SCAN relaxation (16 atoms, 144 k-points, 5 steps): 63 s on 4 vCPUs (AMD EPYC).", "r²SCAN relaxation (16 atoms, 864 k-points, 4 steps): 6 s on one H100 GPU.", "r²SCAN single point with band energies (16 atoms, 180 k-points, bands at 154 k-points): 27 s on 16 vCPUs (AMD EPYC).", "Together these used 38 vCPU-minutes and 6 s of an H100."]}}